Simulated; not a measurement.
{"formula": "ScZrTi2Bi2", "space_group": "I4mm", "property": "magnetic ground state among collinear orders", "method": {"name": "r²SCAN", "program": "dft", "known_error": "On metals with no moment on V to Ni or in an f shell in our tests, it told rightly whether a magnet has a net moment or is an antiferromagnet in 4 of 7, gave moments to 7 of 18 that have no magnetic order, and made weak magnets' moments several times too large. Its competing phases and elements may have used any of our builds. Put on one zero, their energies agreed within 0.13 meV per atom in nine of ten, but about one magnetic run in fifty ended in another state."}, "notes": ["The moments are spins alone, and a site's is that within a sphere whose radius is about 0.4 of its atom's shortest bond.", "The values with spin–orbit coupling rest on a further run, with no atom moved and the spins started along c. All the others leave it out.", "r²SCAN can give a metal moments that are too large, or that the real one lacks, and can choose the wrong order."], "caution": "Some of these results are doubtful; see the notes after them.", "values": {"magnetic_order": "antiferromagnetic", "kind_of_order_is_decided_in_this_method": true, "net_moment_μB_per_formula_unit": 0.0, "site_moments_μB": {"Zr": [0.06, -0.06, 0.0], "Ti": [0.87, -0.87]}, "with_spin_orbit": {"sizes_of_spin_moments_μB": {"Ti": 0.87}}, "without_it_on_the_same_k_points": {"sizes_of_spin_moments_μB": {"Ti": 0.87}}, "list_of_orders": [{"order": "the ground state's order (spins opposed in 1/4 of the Ti–Ti pairs at 2.91 Å and all at 7.82 Å)", "energy_meV_per_magnetic_atom": -14.2}, {"order": "spins opposed in half of the Ti–Ti pairs at 2.91 Å and all at 7.82 Å", "energy_meV_per_magnetic_atom": -8.8}, {"order": "spins opposed in half of the Ti–Ti pairs at 2.91 Å and half at 7.82 Å", "energy_meV_per_magnetic_atom": -7.5}, {"order": "spins opposed in half of the Ti–Ti pairs at 2.91 Å and none at 7.82 Å", "energy_meV_per_magnetic_atom": -5.9}, {"order": "parallel spins", "energy_meV_per_magnetic_atom": 0}, {"order": "spins opposed in all of the Ti–Ti pairs at 2.91 Å and none at 7.82 Å (0.4 μB on Ti)", "energy_meV_per_magnetic_atom": 55}]}, "structure": {"cell": {"a": 4.122, "c": 15.632}, "sites": [["Sc", "2a", 0, 0, 0], ["Zr", "2a", 0, 0, 0.3449], ["Ti", "4b", 0, 0.5, 0.1744], ["Bi", "2a", 0, 0, 0.5386], ["Bi", "2a", 0, 0, 0.8089]], "relaxed_in": "r²SCAN", "starting_structure": "a calculated one from the Open Quantum Materials Database"}, "ground_state": {"method": "r²SCAN", "program": "dft", "energy_above_hull_meV_per_atom": 55}, "notes_on_the_results": {"notes": ["By their coarse meshes of k-points, the list's energies can be several meV off.", "Spins are opposed in 1/4 of the Ti–Ti pairs at 2.91 Å and in half at 4.12 Å.", "This is the lowest state found from 11 collinear starts. The list's distances and energies, per Ti, are from rougher runs with fewer k-points, on the structure relaxed from parallel spins. With the two compared states relaxed and with the full k-points, this state lies 16.3 meV per Ti below parallel spins. The list leaves out further states, from −3.5 up.", "In its magnetic order, a distortion shifts atoms by up to 0.03 Å, which is averaged out in the structure that is given."]}}